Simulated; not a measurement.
{"formula": "CdHCl", "space_group": "P2_1/c", "property": "effective masses", "method": {"name": "r²SCAN without spin–orbit coupling or phonons, as the bare bands' conductivity masses, averaged over each edge's carriers at 300 K", "program": "The DFT code and BoltzTraP2 26.3.1", "known_error": "In our tests against HSE06 with spin–orbit coupling, r²SCAN's mean masses were 8% off for the electrons of 12 semiconductors and 13% off for the holes of nine, which were mostly too light."}, "notes": ["A carrier's mass is the harmonic mean over directions.", "The distance to the next band is the least at one k-point, among the states within 0.1 eV of the edge.", "Coordinates of k are in the reciprocal axes of the conventional cell.", "The remaining notes are on the crystal's structure and ground state.", "The gap in r²SCAN is typically 20 to 30% too narrow, by our tests."], "structure": {"cell": {"a": 4.103, "b": 10.786, "c": 7.003, "beta": 125.87}, "sites": [["Cd", "4e", 0.015, 0.1226, 0.0168], ["H", "4e", 0.0773, 0.5136, 0.9943], ["Cl", "4e", 0.4802, 0.2225, 0.48]], "relaxed_in": "r²SCAN", "starting_structure": "a calculated one from the Alexandria database"}, "values": {"electron_mass_mₑ": 0.36, "electron_masses_by_direction_mₑ": {"along b": 0.28, "at 11° from the normal to the ab plane": 0.41, "at 11° from a": 0.42}, "electron_density_of_states_mass_mₑ": 0.35, "effective_density_of_conduction_states_at_300_K_per_cm3": 5.3e+18, "conduction_bottom_at": "Γ", "distance_to_the_next_conduction_band_eV": 0.95, "hole_mass_mₑ": 1.0, "hole_masses_by_direction_mₑ": {"along b": 0.57, "at 3° from a": 1.5, "at 3° from the normal to the ab plane": 1.7}, "hole_density_of_states_mass_mₑ": 1.7, "effective_density_of_valence_states_at_300_K_per_cm3": 5.8e+19, "valence_top_at": "near k = (0.29, 0, −0.29)", "distance_to_the_next_valence_band_eV": 0.57}, "ground_state": {"method": "r²SCAN", "program": "dft", "energy_above_hull_meV_per_atom": 38, "magnetic_order": "none"}, "run_times": {"this_property": ["r²SCAN single point with band energies, 6 runs (12 atoms, 40 k-points): from 6 s (bands at 263 k-points) to 23 s (bands at 121 k-points) on 16 vCPUs, summing to 78 s.", "r²SCAN single point with band energies (12 atoms, 40 k-points, bands at 1 k-point): 7 s on 4 vCPUs (Intel Xeon).", "BoltzTraP2, band interpolation and Boltzmann transport (12 atoms, 3 bands, 712 irreducible k-points): 39 s on 4 vCPUs (AMD EPYC).", "Together these used 24 vCPU-minutes."]}}